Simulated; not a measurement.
{"title": "On fluorinated rutile SnO₂(110), with 9.3 F per nm², SiHCl(CH₃)₂ hands one Cl to one Sn atom, and leaves with one of the surface's halogen atoms", "sort": "barrier of a ligand exchange", "process": "A model of a step in thermal atomic layer etching. Materials and reagents are varied systematically, so this pair needn't be a known or workable etch.", "equation": "F* + SiHCl(CH₃)₂ → Cl* + SiHF(CH₃)₂", "notation": "A star marks what is bound to the surface. Each gas is the one written molecule, though some would condense or form dimers, as those of Al and Ga do strongly.", "surface": "fluorinated rutile SnO₂(110), with 9.3 F per nm². The reacting atom is one of the top Sn atoms, chosen for its bonds to F. It starts with 5 O and 1 F as neighbours, of which 1 F is terminal. Only paths that hand the ligand to that atom were searched.", "series": [{"series": "On fluorides and fluorinated surfaces, SiHCl(CH₃)₂ hands one Cl to a metal atom, and leaves with one of the surface's halogen atoms", "what_changes": "the surface", "here": "fluorinated rutile SnO₂(110), with 9.3 F per nm²"}, {"series": "On fluorinated rutile SnO₂(110), with 9.3 F per nm², a reagent hands one Cl to one Sn atom, and leaves with one of the surface's halogen atoms", "what_changes": "the reagent", "here": "SiHCl(CH₃)₂"}, {"series": "On fluorinated rutile SnO₂(110), with 9.3 F per nm², a compound of Si hands one Cl to one Sn atom, and leaves with one of the surface's halogen atoms", "what_changes": "the ligands that stay", "here": "SiHCl(CH₃)₂"}], "method": {"slab": "The slab was cut from the bulk crystal, with 4 trilayers, of which the lowest 2 are held. Some of the top layer's O were each exchanged for two F, at places that were sought with the learned potential PET-MAD and ranked in r²SCAN+rVV10. Its back has the same ending, which is held too. For this record DFT relaxed all but the 78 held atoms of the slab's 156 (Sn₄₈O₈₄F₂₄), in a periodic cell of 11.71 by 11.71 Å at 70° (1.29 nm²) that is 32.5 Å high.", "dft": "Plane-wave PAW DFT in our DFT code, with a cutoff of 570 eV (around which the plane waves fade out), the Γ point alone, Gaussian smearing of 0.02 eV and a dipole correction. Each gas is one molecule in a box, at the same cutoff. Structures were converged on r²SCAN+rVV10's own forces, to 0.03 eV/Å unless a doubt says otherwise, by our optimiser, in which a learned potential only chooses the next point. Each energy is then a single point with a search for lower electronic states, magnetic ones included. The values in HSE06-D3(BJ), rev-vdW-DF2 and RPBE are such single points on r²SCAN+rVV10's structures, and not those methods' own minima or saddles. RPBE has no dispersion term, so can put a state that dispersion binds, as it does a large adsorbed molecule, far too high. VASP 6.6.1 repeated r²SCAN+rVV10's single points, with its own PAW datasets and a cutoff of 600 eV.", "search": "Paths were searched with the potential PET-MAD (PET-MAD-S 1.6, learned from r²SCAN without spin), with D3(BJ) added. From 15 choices of reacting atoms it relaxed 224 poses with the bonds half made, tried to climb from 32 of them to saddles, and drove the bonds from 20 other starts, and found 17 paths, repeats included. The choices were of these sorts: Si goes to a terminal F of the same Sn atom; Si goes to a terminal F that isn't bonded to that Sn atom; Si goes to a bridging F that isn't bonded to that Sn atom. 4 of the lowest paths were then tried in DFT. The record gives one that runs downhill from the gas if there is one, and otherwise the lowest, preferring those without side reactions. Each saddle has a negative curvature in DFT, and was followed down on both sides. A lower path, or another reaction altogether, may exist. Any barrier between the gas and the path's start wasn't searched for in DFT. Where a path's products lie above its saddle, it was ranked mostly by their energy in the potential. The potential also searched for deeper bound states, from about 30 starts in which the ligand had already passed. By the potential, none was deep enough for its rise to the products to exceed the path's largest.", "zero_point_terms": "They are harmonic, from the vibrations of 18 atoms at and around the reacting bonds, with all the others held.", "warnings": "The optimiser's points go through the program's interface for dynamics, which can warn of a trajectory's energy whenever the search jumps to an unrelated structure. A real change of electronic state at a given structure shows against its single point, and is then listed as a doubt."}, "known_errors": ["This sort missed our check against the temperatures at which chlorosilanes begin to exchange Cl for F on fluoride powders, which tests only an order. Over 14 cases, the path's highest point over the free reagent in r²SCAN+rVV10 put 16 of 22 like pairs (73%) in the measured order, where the mark was 75% and chance gives 50%. No other reagent or sort of surface was tested. Si(CH₃)₄, which doesn't react, lay above SiCl₄ on 5 of the 5 fluorides that have both values, where the mark was 5 of 6. No single step's measured barrier was found.", "A search with twice the effort and another seed led DFT to a highest saddle or a product over 0.1 eV lower in 8 of 28 repeated cases (by up to 1.19 eV), and to another sort of outcome in 3. On bare oxides alone, it found a lower one in 4 of 7. A finer k-mesh changed 14 cases' energies by 0.003 eV on average (0.4% of their mean size), and by at most 0.01.", "Molecules and crystals passed our check of the changes between like cases, against measured or tabulated enthalpies, which include the vibrations that these energies lack. r²SCAN+rVV10's mean errors, with their shares of the enthalpies' mean size, were 0.17 eV (5%) for 19 sublimations of halides, 0.10 eV (9%) for 13 gaseous dimers and adducts, 0.31 eV (33%) for 9 gas reactions that each exchange two to four F for Cl (half of it from InF₃ alone) and 0.33 eV (35%) for 4 reactions that form gaseous acetylacetonates. In the first two groups its values mostly lie above the enthalpies. On r²SCAN+rVV10's structures the four shares were 4, 8, 50 and 52% in HSE06-D3(BJ); 11, 10, 39 and 46% in rev-vdW-DF2; 43, 42, 41 and 53% in RPBE; 4, 5, 35 and 24% in ωB97M-V.", "Energies are electronic ones, extrapolated to no smearing, with no zero-point, thermal or entropy terms and no spin–orbit coupling. They hold for this slab and coverage, and the slab's size wasn't varied for this case."], "doubts": ["Binding on this face changes with the number of layers. On the bare slab, split water is bound about 0.1 eV (6%) more weakly than with five or six.", "Some of these results are doubtful; see the notes after them."], "reacting_bonds": {"site_and_mechanism": "Si goes to a terminal F of the same Sn atom", "bonds_to_form": ["Cl159–Sn139", "Si157–F151"], "bonds_to_break": ["Si157–Cl159"], "bonds_free_to_break_or_stay": ["F151–Sn139"]}, "outcome": "One saddle was found on the path.", "values": [{"quantity": "barrier", "definition": "The energy of the saddle less that of the adsorbed complex. The path itself starts 0.04 eV above the latter, and no barrier between those two was calculated.", "eV": {"r²SCAN+rVV10": 1.09, "HSE06-D3(BJ)": 1.17, "rev-vdW-DF2": 1.08, "RPBE": 1.6, "r²SCAN+rVV10 in VASP": 1.1}, "agreement": "The slab's 3 methods with dispersion span 0.09 eV, or 8% of r²SCAN+rVV10's value.", "zero_point_term_to_add_eV": {"r²SCAN+rVV10": 0.0}}, {"quantity": "saddle's energy from the gas", "definition": "The energy of the saddle less that of the reactants apart. It's negative where the saddle lies below the gas's level.", "eV": {"r²SCAN+rVV10": 0.6, "HSE06-D3(BJ)": 0.65, "rev-vdW-DF2": 0.62, "RPBE": 1.73, "r²SCAN+rVV10 in VASP": 0.61}, "agreement": "The slab's 3 methods with dispersion agree on the sign, and span 0.05 eV, or 8% of r²SCAN+rVV10's value. RPBE, without dispersion, has the same sign as r²SCAN+rVV10.", "zero_point_term_to_add_eV": {"r²SCAN+rVV10": 0.01}}, {"quantity": "reverse barrier", "definition": "The energy of the saddle less that of the path's end.", "eV": {"r²SCAN+rVV10": 1.77, "HSE06-D3(BJ)": 1.87, "rev-vdW-DF2": 1.64, "RPBE": 1.93, "r²SCAN+rVV10 in VASP": 1.78}, "agreement": "The slab's 3 methods with dispersion span 0.23 eV, or 13% of r²SCAN+rVV10's value.", "zero_point_term_to_add_eV": {"r²SCAN+rVV10": -0.02}}, {"quantity": "largest rise", "definition": "Each method's own largest rise from one state to a later one, between the reactants and the products, among the states that it calculated. In r²SCAN+rVV10 it's from the adsorbed complex to the saddle.", "eV": {"r²SCAN+rVV10": 1.09, "HSE06-D3(BJ)": 1.17, "rev-vdW-DF2": 1.08, "RPBE": 1.73, "r²SCAN+rVV10 in VASP": 1.1}, "agreement": "The slab's 3 methods with dispersion span 0.09 eV, or 8% of r²SCAN+rVV10's value.", "zero_point_term_to_add_eV": {"r²SCAN+rVV10": 0.0}}, {"quantity": "adsorption energy", "definition": "The energy of the adsorbed complex less that of the reactants apart. It's negative where the gas binds, before it reacts. Only places near the reacting sites were searched.", "eV": {"r²SCAN+rVV10": -0.48, "HSE06-D3(BJ)": -0.52, "rev-vdW-DF2": -0.45, "RPBE": 0.14, "r²SCAN+rVV10 in VASP": -0.49}, "agreement": "The slab's 3 methods with dispersion agree on the sign, and span 0.07 eV, or 15% of r²SCAN+rVV10's value. RPBE, without dispersion, has the opposite sign to r²SCAN+rVV10.", "zero_point_term_to_add_eV": {"r²SCAN+rVV10": 0.02}}, {"quantity": "reaction energy", "definition": "The energy of the products apart less that of the reactants apart. It's negative where the step releases energy. The surface after was relaxed from this path's end, and may not be in its lowest form.", "eV": {"r²SCAN+rVV10": -0.62, "HSE06-D3(BJ)": -0.68, "rev-vdW-DF2": -0.61, "RPBE": -0.41, "r²SCAN+rVV10 in VASP": -0.61}, "agreement": "The slab's 3 methods with dispersion agree on the sign, and span 0.07 eV, or 11% of r²SCAN+rVV10's value. RPBE, without dispersion, has the same sign as r²SCAN+rVV10.", "zero_point_term_to_add_eV": {"r²SCAN+rVV10": 0.0}}, {"quantity": "reaction energy before anything leaves", "definition": "The energy of the path's end less that of the reactants apart.", "eV": {"r²SCAN+rVV10": -1.16, "HSE06-D3(BJ)": -1.21, "rev-vdW-DF2": -1.02, "RPBE": -0.19, "r²SCAN+rVV10 in VASP": -1.17}, "agreement": "The slab's 3 methods with dispersion agree on the sign, and span 0.19 eV, or 16% of r²SCAN+rVV10's value. RPBE, without dispersion, has the same sign as r²SCAN+rVV10.", "zero_point_term_to_add_eV": {"r²SCAN+rVV10": 0.03}}, {"quantity": "desorption energy of what leaves", "definition": "The energy of the products apart less that of the path's end. It includes the surface's relaxation afterwards, and no barrier to it was searched for.", "eV": {"r²SCAN+rVV10": 0.55, "HSE06-D3(BJ)": 0.53, "rev-vdW-DF2": 0.4, "RPBE": -0.22, "r²SCAN+rVV10 in VASP": 0.55}, "agreement": "The slab's 3 methods with dispersion agree on the sign, and span 0.15 eV, or 27% of r²SCAN+rVV10's value. RPBE, without dispersion, has the opposite sign to r²SCAN+rVV10.", "zero_point_term_to_add_eV": {"r²SCAN+rVV10": -0.03}}], "rate_constants": {"about": "log₁₀ of rates in s⁻¹ over one saddle at one site, by harmonic transition-state theory. Each takes its method's energies, and r²SCAN+rVV10's quantum vibrations of the atoms that the zero-point terms cover, with those under 50 cm⁻¹ raised to that. The spread is that of the methods with dispersion. It isn't the whole error, since tunnelling, other paths, anharmonic motion and the other atoms' entropy are left out. None is given where a barrier is too low for the theory, or from a molecule that the method binds by under 3kT. They haven't been checked against measurements, and aren't rates of growth or etching.", "tables": [{"of": "From the gas over the saddle. It's for a free site and an ideal gas at 1 Torr, and holds while adsorbed molecules mostly desorb again. None is given where they would mostly fill the site.", "rates": [{"celsius": 150, "log10_per_second": {"r²SCAN+rVV10": -7.6, "HSE06-D3(BJ)": -8.2, "rev-vdW-DF2": -7.8, "RPBE": -21.1}, "spread_in_decades": 0.6}, {"celsius": 250, "log10_per_second": {"r²SCAN+rVV10": -6.1, "HSE06-D3(BJ)": -6.6, "rev-vdW-DF2": -6.2, "RPBE": -17.0}, "spread_in_decades": 0.5}, {"celsius": 350, "log10_per_second": {"r²SCAN+rVV10": -5.0, "HSE06-D3(BJ)": -5.4, "rev-vdW-DF2": -5.1, "RPBE": -14.1}, "spread_in_decades": 0.4}]}, {"of": "From the adsorbed complex over the saddle. The molecule can desorb instead, so this doesn't rank gases by how readily they react.", "rates": [{"celsius": 150, "log10_per_second": {"r²SCAN+rVV10": -1.3, "HSE06-D3(BJ)": -2.3, "rev-vdW-DF2": -1.1, "RPBE": null}, "spread_in_decades": 1.2}, {"celsius": 250, "log10_per_second": {"r²SCAN+rVV10": 1.2, "HSE06-D3(BJ)": 0.4, "rev-vdW-DF2": 1.3, "RPBE": null}, "spread_in_decades": 0.9}, {"celsius": 350, "log10_per_second": {"r²SCAN+rVV10": 2.9, "HSE06-D3(BJ)": 2.2, "rev-vdW-DF2": 2.9, "RPBE": null}, "spread_in_decades": 0.7}]}, {"of": "Backwards from the path's end over the saddle. The molecule can desorb instead, so this doesn't rank gases by how readily they react.", "rates": [{"celsius": 150, "log10_per_second": {"r²SCAN+rVV10": -9.0, "HSE06-D3(BJ)": -10.2, "rev-vdW-DF2": -7.5, "RPBE": null}, "spread_in_decades": 2.7}, {"celsius": 250, "log10_per_second": {"r²SCAN+rVV10": -5.0, "HSE06-D3(BJ)": -6.0, "rev-vdW-DF2": -3.8, "RPBE": null}, "spread_in_decades": 2.2}, {"celsius": 350, "log10_per_second": {"r²SCAN+rVV10": -2.3, "HSE06-D3(BJ)": -3.1, "rev-vdW-DF2": -1.3, "RPBE": null}, "spread_in_decades": 1.8}]}]}, "states": {"about": "All of these are r²SCAN+rVV10's, unless a key names another method. An atom's number is its place in the cell, and a bonded neighbour is any atom within about 1.3 times the sum of the covalent radii, which at a saddle can be a mere contact. Energies count from the surface before the step, with any arriving gas far away. An imaginary wavenumber is from DFT's curvature along a direction that the optimiser's model gave, so its size is a lower limit. A slab's gap and edges are those of the whole thin slab at its k-points, surface states and underside included, so they aren't the material's own. Where a molecule has no bound empty level, its LUMO is a state of its box. The dipole is the whole cell's, and is positive where its positive end is on top.", "in_order": [{"state": "the surface before the step", "is": "a minimum", "lengths_Å": {"F151–Sn139": 1.9}, "bonded_neighbours_Å": {"Sn139": "F151 1.90, O109 2.09, O123 2.09, O131 2.09, O127 2.09, O121 2.09", "F151": "Sn139 1.90"}, "bader_charges_e": {"Sn139": 2.65, "F151": -0.7}, "gap_eV": {"r²SCAN+rVV10": 2.17, "HSE06-D3(BJ)": 3.29}, "band_edges_from_the_vacuum_eV": {"r²SCAN+rVV10": {"highest_filled": -9.93, "lowest_empty": -7.76}, "HSE06-D3(BJ)": {"highest_filled": -10.93, "lowest_empty": -7.64}}, "dipole_e_Å": -0.01}, {"state": "the arriving gas", "is": "a molecule of SiC₂H₇Cl", "lengths_Å": {"Si157–Cl159": 2.07}, "bonded_neighbours_Å": {"Si157": "H158 1.48, C160 1.86, C164 1.86, Cl159 2.07", "Cl159": "Si157 2.07"}, "bader_charges_e": {"Si157": 2.92, "Cl159": -0.8}, "homo_lumo_gap_eV": {"r²SCAN+rVV10": 7.35, "HSE06-D3(BJ)": 7.63}}, {"state": "the adsorbed complex", "is": "a minimum off the path, the lowest that was found with the gas whole, which may lie at another site", "energy_eV": -0.48, "lengths_Å": {"Si157–Cl159": 2.09, "Cl159–F150": 3.03, "Cl159–F145": 3.06}, "bonded_neighbours_Å": {"F145": "Sn135 2.06, Sn133 2.08", "F150": "Sn138 2.06, Sn133 2.08", "Si157": "H158 1.48, C160 1.85, C164 1.86, Cl159 2.09", "Cl159": "Si157 2.09"}, "bader_charges_e": {"F145": -0.74, "F150": -0.73, "Si157": 2.91, "Cl159": -0.76, "sum over the atoms from the gas": 0.09}, "gap_eV": {"r²SCAN+rVV10": 0.38, "HSE06-D3(BJ)": 0.92}, "dipole_e_Å": 0.3}, {"state": "the path's start", "is": "a minimum", "energy_eV": -0.44, "lengths_Å": {"Cl159–Sn139": 4.8, "Si157–F151": 3.41, "Si157–Cl159": 2.09, "F151–Sn139": 1.9}}, {"state": "the saddle", "is": "a saddle", "energy_eV": 0.6, "lengths_Å": {"Cl159–Sn139": 2.56, "Si157–F151": 1.94, "Si157–Cl159": 2.39, "F151–Sn139": 2.13}, "angles_deg": {"Si157–Cl159–Sn139": 95, "F151–Sn139–Cl159": 65, "Cl159–Si157–F151": 71, "Sn139–F151–Si157": 128}, "imaginary_wavenumber_per_cm": 141, "bonded_neighbours_Å": {"Sn139": "O121 2.10, O127 2.10, O123 2.11, O131 2.12, O109 2.27, F151 2.13, Cl159 2.56", "F151": "Si157 1.94, Sn139 2.13", "Si157": "H158 1.50, C164 1.85, C160 1.85, F151 1.94, Cl159 2.39", "Cl159": "Si157 2.39, Sn139 2.56"}, "bader_charges_e": {"Sn139": 2.57, "F151": -0.83, "Si157": 2.93, "Cl159": -0.61}, "gap_eV": {"r²SCAN+rVV10": 0.56, "HSE06-D3(BJ)": 1.22}, "dipole_e_Å": 0.54}, {"state": "the path's end", "is": "a minimum", "energy_eV": -1.16, "lengths_Å": {"Cl159–Sn139": 2.31, "Si157–F151": 1.63, "Si157–Cl159": 5.08, "F151–Sn139": 5.39}, "bonded_neighbours_Å": {"Sn139": "O121 2.10, O123 2.10, O127 2.10, O131 2.10, O109 2.11, Cl159 2.31", "F151": "Si157 1.63", "Si157": "H158 1.49, F151 1.63, C164 1.85, C160 1.85", "Cl159": "Sn139 2.31"}, "bader_charges_e": {"Sn139": 2.51, "F151": -0.88, "Si157": 3.02, "Cl159": -0.52}, "gap_eV": {"r²SCAN+rVV10": 0.71, "HSE06-D3(BJ)": 1.5}, "dipole_e_Å": 0.44}, {"state": "the surface after the step", "is": "a minimum", "lengths_Å": {"Cl159–Sn139": 2.31}, "bonded_neighbours_Å": {"Sn139": "O123 2.10, O131 2.10, O121 2.10, O127 2.10, O109 2.11, Cl159 2.31", "Cl159": "Sn139 2.31"}, "bader_charges_e": {"Sn139": 2.5, "Cl159": -0.52}, "gap_eV": {"r²SCAN+rVV10": 1.33, "HSE06-D3(BJ)": 2.19}, "band_edges_from_the_vacuum_eV": {"r²SCAN+rVV10": {"highest_filled": -8.92, "lowest_empty": -7.59}, "HSE06-D3(BJ)": {"highest_filled": -9.65, "lowest_empty": -7.46}}, "dipole_e_Å": 0.11}, {"state": "the leaving gas", "is": "a molecule of SiC₂H₇F", "lengths_Å": {"Si157–F151": 1.61}, "bonded_neighbours_Å": {"F151": "Si157 1.61", "Si157": "H158 1.49, F151 1.61, C160 1.85, C164 1.85"}, "bader_charges_e": {"F151": -0.88, "Si157": 3.03}, "homo_lumo_gap_eV": {"r²SCAN+rVV10": 7.66, "HSE06-D3(BJ)": 8.0}}]}, "structures": {"about": "Positions in Å of the reacting groups and the atoms that hold them, with the vacuum along +z. The minima and saddles are r²SCAN+rVV10's. The slab is periodic in its plane, so two bonded atoms may be printed a cell apart.", "the path's start": "O109 7.16 0.92 16.06; O121 9.24 0.74 18.03; O123 6.62 -1.10 18.03; O127 5.09 1.10 18.04; O131 7.71 2.93 18.07; Sn139 7.16 0.92 18.14; F151 7.18 0.88 20.04; Si157 7.01 2.45 23.06; H158 6.94 3.09 24.40; Cl159 7.05 4.08 21.75; C160 8.59 1.51 22.88; H161 9.46 2.17 23.00; H162 8.65 0.72 23.64; H163 8.65 1.05 21.89; C164 5.48 1.46 22.75; H165 5.40 0.65 23.48; H166 4.59 2.09 22.84; H167 5.50 1.01 21.75", "the saddle": "O109 7.16 0.92 16.13; O121 9.23 0.74 18.09; O123 6.60 -1.09 17.98; O127 5.10 1.10 18.09; O131 7.70 2.92 18.04; Sn139 7.16 0.90 18.40; F151 7.77 -0.28 20.07; Si157 7.72 0.20 21.95; H158 7.37 1.14 23.05; Cl159 6.64 1.92 20.69; C160 9.57 0.12 21.99; H161 10.01 1.00 21.53; H162 9.90 0.09 23.03; H163 9.95 -0.77 21.49; C164 6.76 -1.33 22.32; H165 6.86 -1.55 23.38; H166 5.70 -1.19 22.11; H167 7.11 -2.19 21.74", "the path's end": "O109 7.16 0.92 16.09; O121 9.25 0.75 18.01; O123 6.62 -1.11 18.05; O127 5.08 1.09 18.05; O131 7.71 2.94 18.04; Sn139 7.17 0.91 18.20; F151 8.41 -3.63 20.82; Si157 9.11 -3.44 22.28; H158 8.02 -2.93 23.14; Cl159 7.18 0.91 20.51; C160 10.45 -2.17 22.11; H161 10.03 -1.20 21.80; H162 10.93 -2.01 23.08; H163 11.22 -2.48 21.40; C164 9.69 -5.09 22.86; H165 9.99 -5.04 23.91; H166 8.88 -5.83 22.78; H167 10.53 -5.45 22.27"}, "notes_on_the_results": {"doubts": ["The highest saddle lies 0.8 eV above the top of the potential's best path. Either the potential is that far off here, or DFT has lost a lower route."]}, "run_times": ["search for a molecule's low forms with the learned potential OrbMol-v2, 2 runs (11 atoms): 16 s each on 8 vCPUs (AMD EPYC).", "search for the step's paths with the learned potential PET-MAD and D3(BJ) (167 atoms): 5,780 s on 16 vCPUs (Intel Xeon).", "r²SCAN+rVV10 relaxation in our DFT code, with the learned potential PET-MAD choosing the steps, 7 runs (156 to 167 atoms): 72 to 566 s each on 16 vCPUs (AMD EPYC, Intel Xeon).", "r²SCAN+rVV10 single point in our DFT code, with a search for lower electronic states, 10 runs (156 to 167 atoms): 91 to 363 s each on 16 vCPUs (AMD EPYC, AMD EPYC 9755, Intel Xeon, Intel Xeon 6975P-C).", "r²SCAN+rVV10 relaxation of a molecule in our DFT code, with the learned potential PET-MAD choosing the steps, 3 runs (11 atoms): 23 to 36 s each on 8 vCPUs (AMD EPYC).", "r²SCAN+rVV10 single point of a molecule in our DFT code, with a search for lower electronic states, 5 runs (11 atoms): 29 to 50 s each on 8 vCPUs (AMD EPYC).", "r²SCAN+rVV10 search for saddles and their ends in our DFT code, with the learned potential PET-MAD choosing the steps (167 atoms): 1,834 s on 16 vCPUs (AMD EPYC).", "rev-vdW-DF2 single point of a molecule in our DFT code, with a search for lower electronic states, 4 runs (11 atoms): 20 to 28 s each on 8 vCPUs (AMD EPYC).", "RPBE single point of a molecule in our DFT code, with a search for lower electronic states, 4 runs (11 atoms): 12 to 15 s each on 8 vCPUs (AMD EPYC).", "HSE06-D3(BJ) single point of a molecule in our DFT code, with a search for lower electronic states, 4 runs (11 atoms): 26 to 35 s each on 8 vCPUs (AMD EPYC).", "rev-vdW-DF2 single point in our DFT code, with a search for lower electronic states, 3 runs (156 atoms): 50 to 110 s each on 16 vCPUs (AMD EPYC, Intel Xeon).", "RPBE single point in our DFT code, with a search for lower electronic states, 3 runs (156 atoms): 62 to 140 s each on 16 vCPUs (AMD EPYC, Intel Xeon).", "HSE06-D3(BJ) single point in our DFT code, with a search for lower electronic states (156 atoms): 17 s on one H100.", "rev-vdW-DF2 single points on 4 structures in our DFT code, with a search for lower electronic states (167 atoms): 704 s on 16 vCPUs (AMD EPYC 9755).", "RPBE single points on 4 structures in our DFT code, with a search for lower electronic states (167 atoms): 349 s on 16 vCPUs (Intel Xeon).", "HSE06-D3(BJ) single points on 4 structures in our DFT code, with a search for lower electronic states (167 atoms): 80 s on one H100.", "r²SCAN+rVV10 force constants by finite differences in our DFT code, 5 runs (156 to 167 atoms): 1,301 to 4,720 s each on 16 vCPUs (AMD EPYC, Intel Xeon).", "r²SCAN+rVV10 force constants by finite differences in our DFT code, 2 runs (11 atoms): 236 to 246 s each on 8 vCPUs (AMD EPYC).", "search for bound states with the learned potential PET-MAD and D3(BJ) (167 atoms): 300 s on 16 vCPUs (Intel Xeon).", "HSE06-D3(BJ) single point in our DFT code, with a search for lower electronic states, 2 runs (156 atoms): 15 to 19 s each on one H200.", "ωB97M-V single point in our DFT code, with a search for lower electronic states, 2 runs (156 atoms): 35 to 38 s each on one H200.", "search for low forms with the learned potential PET-MAD and D3(BJ) (156 atoms): 1,111 s on 16 vCPUs (AMD EPYC).", "r²SCAN+rVV10 relaxation of a molecule in our DFT code, with the learned potential OrbMol-v2 choosing the steps, 2 runs (11 atoms): 19 to 21 s each on 16 vCPUs (AMD EPYC).", "a run of our DFT code that needed more memory, 2 runs (11 atoms): 24 to 42 s each on 8 vCPUs (AMD EPYC).", "ωB97M-V single point of a molecule in our DFT code, with a search for lower electronic states (11 atoms): 19 s on one H100.", "ωB97M-V single point of a molecule in our DFT code, with a search for lower electronic states (11 atoms): 17 s on one H200."]}